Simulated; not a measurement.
{"title": "an adsorbed TaO taking Cl from the terrace, and leaving as TaOCl, on Ta(110) with 1 Cl on the cell's terrace", "sort": "a metal adatom's uptake of a ligand, and its desorption", "process": "chemical etching, by neutral molecules or atoms in a vacuum, with no ions, light or solvent", "equation": "*TaO + *Cl → TaOCl(g)", "notation": "A star marks an atom or group that is bound to the metal, and (g) one molecule in the gas. The adatom is written with every ligand that touches it, whether or not that also touches the terrace.", "surface": "Ta(110), with one Ta adatom as *TaO, and 1 further Cl on the terrace in each cell (0.8 per nm²). A learned potential relaxed 240 arrangements, and DFT 3 of the lowest that have just those ligands on the adatom, a further Cl near it and a whole terrace. The lowest that kept those ligands and the terrace in DFT began the search for paths. But the energies count from a form that r²SCAN+rVV10 puts about 0.11 eV lower. It came from a later check, which compared the minima that DFT had already met with any new ones that a learned potential proposed and DFT relaxed, with the further Cl at any distance. Another may be lower still.", "series": [{"series": "A metal's adatom takes a ligand from the terrace and desorbs (the element that it takes: Cl; the atoms of that element that it already has: 0; its other ligands, which are O atoms: 1; the atoms of that element on the cell's terrace: 1)", "what_changes": "the metal and its face", "here": "Ta on Ta(110)"}, {"series": "A metal's adatom takes a ligand from the terrace and desorbs (the metal and its face: Ta on Ta(110); the atoms of that element that it already has: 0; its other ligands, which are O atoms: 1; the atoms of that element on the cell's terrace: 1)", "what_changes": "the element that it takes", "here": "Cl"}, {"series": "A metal's adatom takes a ligand from the terrace and desorbs (the metal and its face: Ta on Ta(110); the element that it takes: Cl; its other ligands, which are O atoms: 1; the atoms of that element on the cell's terrace: 1)", "what_changes": "the atoms of that element that it already has", "here": 0}, {"series": "A metal's adatom takes a ligand from the terrace and desorbs (the metal and its face: Ta on Ta(110); the element that it takes: Cl; the atoms of that element that it already has: 0; the atoms of that element on the cell's terrace: 1)", "what_changes": "its other ligands, which are O atoms", "here": 1}, {"series": "A metal's adatom takes a ligand from the terrace and desorbs (the metal and its face: Ta on Ta(110); the element that it takes: Cl; the atoms of that element that it already has: 0; its other ligands, which are O atoms: 1)", "what_changes": "the atoms of that element on the cell's terrace", "here": 1}], "method": {"slab": "The slab was cut from the bulk crystal, with 4 atomic layers. The lowest 2 are held at the bulk's places. For this record DFT relaxed all but the 32 held atoms of the slab's 67 (Ta₆₅OCl), in a periodic cell of 11.41 by 11.41 Å at 109° (1.23 nm²) that is 22.5 Å high.", "dft": "Plane-wave PAW DFT, with a cutoff of 540 eV (around which the plane waves fade out), a 3×3 mesh of k-points shifted from Γ by 0.5 and 0.5 of a step, Gaussian smearing of 0.2 eV and a dipole correction. Each gas is one molecule in a box, at the same cutoff. Structures were converged on r²SCAN+rVV10's own forces, to 0.03 eV/Å unless a doubt says otherwise, by our optimiser, in which a learned potential only chooses the next point. Each energy is then a single point with a search for lower electronic states, magnetic ones included. The values in rev-vdW-DF2 and RPBE are such single points on r²SCAN+rVV10's structures, and not those methods' own minima or saddles. RPBE has no dispersion term, so can put a state that dispersion binds, as it does a large adsorbed molecule, far too high.", "search": "Paths were searched with the potential PET-MAD (PET-MAD-S 1.6, learned from r²SCAN without spin), with D3(BJ) added. From 2 choices of reacting atoms it relaxed 96 poses with the bonds half made, tried to climb from 3 of them to saddles, and drove the bonds from 10 other starts, and found 13 paths, repeats included. The choices were of these sorts: with Cl pulled along the terrace; with Cl pulled off the terrace. 5 of the lowest paths were then tried in DFT. The record gives the lowest, preferring those without side reactions. Each saddle has a negative curvature in DFT, and was followed down on both sides. A lower path, or another reaction altogether, may exist. Beside those counts, a second search from 24 new starts, with another learned potential, offered DFT two further paths. A further search with the first potential set a terrace's Cl down all around the group, and pulled it in from 8 places where it came to rest. That gave no path, or none that looked clearly better, for DFT to follow. The path leaves out a move of over 1 Å on the terrace. So a learned potential tried 255 hops, turns and uptakes, in search of a whole route, with any minima that the terrace's symmetry or an exchange of like atoms relates taken as one. DFT sized 3 routes, by a few steps of relaxation at new minima, and across the proposed modes of new saddles.", "zero_point_terms": "They are harmonic, from the vibrations of 7 atoms at and around the reacting bonds, with all the others held."}, "known_errors": ["This sort of step hasn't been checked against measurements. In a related check of 14 measured bonds of H, O, Cl and I atoms to metals, r²SCAN+rVV10 overbound by a mean 12% (28% in the four with a halogen), where RPBE erred by 5%.", "In 25 such steps whose site and path were searched again, from other seeds and harder, the barrier moved by a mean 0.09 eV (16%). It fell by 0.1 to 0.2 eV in four, and rose by 0.1 to 0.5 eV in six. ", "Energies are electronic ones, extrapolated to no smearing, with no zero-point, thermal or entropy terms and no spin–orbit coupling. They hold for this slab and coverage, and the slab's size wasn't varied for this case.", "The adatom stands for one that a step edge, an ion or earlier etching has supplied, and the cost of making it isn't included. Real metals often etch through a thicker reacted layer, or as dimers and trimers, which weren't calculated."], "doubts": ["The leaving molecule has an open shell, for which semilocal DFT without spin–orbit coupling is less sure. That bears only on the energies to the gas."], "reacting_bonds": {"mechanism_searched": "The adatom binds one more Cl, which may also stay bound to the terrace. The path ends at the adsorbed TaOCl, if that has a minimum, and the desorption is then given only as an energy.", "bonds_to_form": ["Ta65–Cl67"], "bonds_free_to_break_or_stay": ["Ta58–Cl67", "Ta63–Cl67"]}, "outcome": "One saddle was found on the path. The step's largest rise is from the surface before the step to the products apart. The barrier counts from before a move of 3.4 Å to the path's start, whose own saddle wasn't located. At the path's end the new ligand is on 3 terrace atoms.", "values": [{"quantity": "barrier", "definition": "The energy of the saddle less that of the surface before the step. The path itself starts 0.07 eV above the latter, and no saddle between those two was converged.", "eV": {"r²SCAN+rVV10": 0.49, "rev-vdW-DF2": 0.39, "RPBE": 0.38}, "agreement": "The slab's 2 methods with dispersion span 0.10 eV, or 20% of r²SCAN+rVV10's value.", "zero_point_term_to_add_eV": {"r²SCAN+rVV10": 0.0}}, {"quantity": "reverse barrier", "definition": "The energy of the saddle less that of the path's end.", "eV": {"r²SCAN+rVV10": 0.34, "rev-vdW-DF2": 0.29, "RPBE": 0.25}, "agreement": "The slab's 2 methods with dispersion span 0.05 eV, or 15% of r²SCAN+rVV10's value.", "zero_point_term_to_add_eV": {"r²SCAN+rVV10": -0.01}}, {"quantity": "largest rise", "definition": "Each method's own largest rise from one state to a later one, between the reactants and the products, among the states that it calculated. In r²SCAN+rVV10 it's from the surface before the step to the products apart.", "eV": {"r²SCAN+rVV10": 6.55, "rev-vdW-DF2": 5.94, "RPBE": 4.63}, "agreement": "The slab's 2 methods with dispersion span 0.61 eV, or 9% of r²SCAN+rVV10's value.", "zero_point_term_to_add_eV": {"r²SCAN+rVV10": -0.04}}, {"quantity": "reaction energy", "definition": "The energy of the products apart less that of the surface before the step. It's negative where the step releases energy. The surface after was relaxed from this path's end, and may not be in its lowest form.", "eV": {"r²SCAN+rVV10": 6.55, "rev-vdW-DF2": 5.94, "RPBE": 4.63}, "agreement": "The slab's 2 methods with dispersion agree on the sign, and span 0.61 eV, or 9% of r²SCAN+rVV10's value. RPBE, without dispersion, has the same sign as r²SCAN+rVV10.", "zero_point_term_to_add_eV": {"r²SCAN+rVV10": -0.04}}, {"quantity": "reaction energy before anything leaves", "definition": "The energy of the path's end less that of the surface before the step. The path's end may not be the adsorbed product's lowest form.", "eV": {"r²SCAN+rVV10": 0.15, "rev-vdW-DF2": 0.1}, "zero_point_term_to_add_eV": {"r²SCAN+rVV10": 0.0}}, {"quantity": "desorption energy of what leaves", "definition": "The energy of the products apart less that of the path's end. It includes the surface's relaxation afterwards, and no barrier to it was searched for. The path's end may not be the adsorbed product's lowest form.", "eV": {"r²SCAN+rVV10": 6.4, "rev-vdW-DF2": 5.84, "RPBE": 4.5}, "agreement": "The slab's 2 methods with dispersion agree on the sign, and span 0.56 eV, or 9% of r²SCAN+rVV10's value. RPBE, without dispersion, has the same sign as r²SCAN+rVV10.", "zero_point_term_to_add_eV": {"r²SCAN+rVV10": -0.05}}], "rate_constants": {"about": "log₁₀ of rates in s⁻¹ over one saddle at one site, by harmonic transition-state theory. Each takes its method's energies, and r²SCAN+rVV10's quantum vibrations of the atoms that the zero-point terms cover, with those under 50 cm⁻¹ raised to that. The spread is that of the methods with dispersion. It isn't the whole error, since tunnelling, other paths, anharmonic motion and the other atoms' entropy are left out. None is given where a barrier is too low for the theory, or from a molecule that the method binds by under 3kT. They haven't been checked against measurements, and aren't rates of growth or etching.", "tables": [{"of": "From the surface before the step over the saddle. The products lie above this saddle, so the whole step can be far slower.", "rates": [{"celsius": 25, "log10_per_second": {"r²SCAN+rVV10": 4.1, "rev-vdW-DF2": 5.9, "RPBE": 6.0}, "spread_in_decades": 1.8}, {"celsius": 250, "log10_per_second": {"r²SCAN+rVV10": 7.7, "rev-vdW-DF2": 8.7, "RPBE": 8.8}, "spread_in_decades": 1.0}, {"celsius": 600, "log10_per_second": {"r²SCAN+rVV10": 9.6, "rev-vdW-DF2": 10.2, "RPBE": 10.3}, "spread_in_decades": 0.6}]}, {"of": "Backwards from the path's end over the saddle.", "rates": [{"celsius": 25, "log10_per_second": {"r²SCAN+rVV10": 7.0, "rev-vdW-DF2": 8.0, "RPBE": 8.7}, "spread_in_decades": 1.0}, {"celsius": 250, "log10_per_second": {"r²SCAN+rVV10": 9.5, "rev-vdW-DF2": 10.0, "RPBE": 10.5}, "spread_in_decades": 0.5}, {"celsius": 600, "log10_per_second": {"r²SCAN+rVV10": 10.8, "rev-vdW-DF2": 11.2, "RPBE": 11.4}, "spread_in_decades": 0.4}]}]}, "notes": ["A separate search found no form of the adsorbed product that lies more than 0.05 eV below the path's end in r²SCAN+rVV10.", "rev-vdW-DF2's values are less sure, since the program warned of the leaving gas (changed spin).", "In rev-vdW-DF2 the atoms' moments differ much from r²SCAN+rVV10's in the leaving gas.", "RPBE's values are less sure, since the program warned of the leaving gas (changed spin).", "In RPBE the atoms' moments differ much from r²SCAN+rVV10's in the leaving gas."], "states": {"about": "All of these are r²SCAN+rVV10's, unless a key names another method. An atom's number is its place in the cell, and a bonded neighbour is any atom within about 1.3 times the sum of the covalent radii, which at a saddle can be a mere contact. Energies count from the surface before the step, with any arriving gas far away. An imaginary wavenumber is from DFT's curvature along a direction that the optimiser's model gave, so its size is a lower limit. Atoms' moments are Hirshfeld's. Where a molecule has no bound empty level, its LUMO is a state of its box. A d band's centre is taken from 10 eV below the Fermi level to 5 eV above. The dipole is the whole cell's, and is positive where its positive end is on top.", "in_order": [{"state": "the surface before the step", "is": "a minimum", "energy_eV": 0.0, "lengths_Å": {"Ta65–Cl67": 4.98, "Ta58–Cl67": 2.53, "Ta63–Cl67": 2.55}, "bonded_neighbours_Å": {"Ta58": "Cl67 2.53, 10 Ta at 2.78 to 3.52", "Ta63": "Cl67 2.55, 10 Ta at 2.77 to 3.52", "Ta65": "O66 1.91, Ta64 2.50, Ta61 2.81, Ta49 2.95, Ta52 3.12", "Cl67": "Ta58 2.53, Ta63 2.55, Ta59 2.68"}, "bader_charges_e": {"Ta58": 0.09, "Ta63": 0.08, "Ta65": 0.43, "Cl67": -0.74}, "work_function_eV": 4.3, "d_band_centres_from_the_fermi_level_eV": {"Ta58": 0.53, "Ta63": 0.55, "Ta65": 0.44}, "dipole_e_Å": 0.49}, {"state": "the path's start", "is": "a minimum", "energy_eV": 0.07, "lengths_Å": {"Ta65–Cl67": 4.17, "Ta58–Cl67": 2.54, "Ta63–Cl67": 2.54}, "other_bonds_since_the_reactants": "Ta50–Ta65, Ta61–O66, Ta62–Ta65 and Ta62–Cl67 formed, and Ta52–Ta65, Ta52–O66, Ta59–Cl67 and Ta64–Ta65 parted"}, {"state": "the saddle", "is": "a saddle", "energy_eV": 0.49, "lengths_Å": {"Ta65–Cl67": 3.28, "Ta58–Cl67": 3.45, "Ta63–Cl67": 2.52}, "angles_deg": {"Ta58–Cl67–Ta65": 105, "Ta63–Cl67–Ta65": 118}, "imaginary_wavenumber_per_cm": 92, "bonded_neighbours_Å": {"Ta58": "10 Ta at 2.69 to 3.37", "Ta63": "Cl67 2.52, 10 Ta at 2.71 to 3.37", "Ta65": "O66 1.90, Ta50 2.53, Ta62 2.75, Ta61 2.94, Ta49 3.17", "Cl67": "Ta63 2.52, Ta62 2.56"}, "bader_charges_e": {"Ta65": 0.55, "Cl67": -0.74}, "work_function_eV": 4.34, "dipole_e_Å": 0.47, "other_bonds_since_the_reactants": "Ta50–Ta65, Ta61–O66, Ta62–Ta65 and Ta62–Cl67 formed, and Ta52–Ta65, Ta52–O66, Ta59–Cl67 and Ta64–Ta65 parted"}, {"state": "the path's end", "is": "a minimum", "energy_eV": 0.15, "lengths_Å": {"Ta65–Cl67": 2.74, "Ta58–Cl67": 4.22, "Ta63–Cl67": 2.68}, "bonded_neighbours_Å": {"Ta58": "10 Ta at 2.71 to 3.32", "Ta63": "Cl67 2.68, 10 Ta at 2.74 to 3.35", "Ta65": "O66 1.92, Ta50 2.51, Ta62 2.75, Ta61 2.98, Ta49 3.19, Cl67 2.74", "Cl67": "Ta62 2.65, Ta51 2.66, Ta63 2.68, Ta65 2.74"}, "bader_charges_e": {"Ta58": -0.15, "Ta63": 0.04, "Ta65": 0.65, "Cl67": -0.78}, "work_function_eV": 4.37, "dipole_e_Å": 0.45, "other_bonds_since_the_reactants": "Ta50–Ta65, Ta51–Cl67, Ta61–O66, Ta62–Ta65 and Ta62–Cl67 formed, and Ta52–Ta65, Ta52–O66, Ta59–Cl67 and Ta64–Ta65 parted"}, {"state": "the surface after the step", "is": "a minimum", "bonded_neighbours_Å": {"Ta58": "10 Ta at 2.78 to 3.30", "Ta63": "10 Ta at 2.78 to 3.29"}, "work_function_eV": 4.98, "dipole_e_Å": 0.04}, {"state": "the leaving gas", "is": "a molecule of TaOCl", "lengths_Å": {"Ta65–Cl67": 2.29}, "bonded_neighbours_Å": {"Ta65": "O66 1.70, Cl67 2.29", "Cl67": "Ta65 2.29"}, "bader_charges_e": {"Ta65": 1.55, "Cl67": -0.62}, "moments_muB": {"molecule": 2.0, "Ta65": 1.97}, "homo_lumo_gap_eV": {"r²SCAN+rVV10": 1.4}}]}, "structures": {"about": "Positions in Å of the reacting groups and the atoms that hold them, with the vacuum along +z. The minima and saddles are r²SCAN+rVV10's. The slab is periodic in its plane, so two bonded atoms may be printed a cell apart.", "the path's start": "Ta49 3.83 5.43 13.01; Ta50 2.95 8.19 12.75; Ta51 1.90 10.78 12.91; Ta58 -2.93 8.01 12.95; Ta61 0.88 5.32 12.90; Ta62 0.07 7.98 13.05; Ta63 -0.92 10.83 12.93; Ta65 2.06 7.18 14.86; O66 2.30 5.33 14.47; Cl67 -1.59 9.19 14.75", "the saddle": "Ta49 3.83 5.45 13.03; Ta50 2.97 8.20 12.73; Ta51 1.96 10.79 12.95; Ta58 -2.95 8.09 12.92; Ta61 0.90 5.30 12.91; Ta62 0.04 7.91 12.98; Ta63 -0.97 10.81 12.96; Ta65 1.95 7.25 14.85; O66 2.30 5.41 14.50; Cl67 -0.52 9.40 15.00", "the path's end": "Ta49 3.81 5.48 13.06; Ta50 3.02 8.22 12.64; Ta51 1.94 10.78 13.02; Ta58 -2.92 8.11 12.89; Ta61 0.91 5.35 12.95; Ta62 -0.02 7.97 12.96; Ta63 -1.02 10.76 12.93; Ta65 1.97 7.43 14.79; O66 2.29 5.55 14.54; Cl67 0.43 9.69 14.92"}, "run_times": ["search for an adatom's site with the learned potential PET-MAD and D3(BJ), 2 runs (67 atoms): 247 to 268 s each on 16 vCPUs (AMD EPYC).", "r²SCAN+rVV10 relaxation, with the learned potential PET-MAD choosing the steps, 7 runs (64 to 67 atoms): 232 to 1,388 s each on 16 vCPUs (AMD EPYC, AMD EPYC 9755, Intel Xeon).", "r²SCAN+rVV10 single point, with a search for lower electronic states, 7 runs (64 to 67 atoms): 1,096 to 6,283 s each on 16 vCPUs (AMD EPYC, AMD EPYC 9755, Intel Xeon).", "r²SCAN+rVV10 relaxations of a molecule in the DFT code, from several shapes and spins (3 atoms): 331 s on 8 vCPUs (AMD EPYC).", "search for the step's paths with the learned potential PET-MAD and D3(BJ) (67 atoms): 448 s on 16 vCPUs (AMD EPYC).", "starts for a second search with the learned potential PET-MAD and D3(BJ) (67 atoms): 174 s on 8 vCPUs (AMD EPYC).", "searches for saddles and their ends with a learned potential, and not DFT, 6 runs (67 atoms): 17 to 69 s each on one shared H100.", "single points on a second search's paths with the learned potential PET-MAD and D3(BJ) (67 atoms): 43 s on 4 vCPUs (AMD EPYC).", "r²SCAN+rVV10 relaxation, with the learned potential PET-MAD choosing the steps, 3 runs (67 atoms): 1,314 to 2,404 s each on 32 vCPUs (AMD EPYC, AMD EPYC 9755).", "r²SCAN+rVV10 single point, with a search for lower electronic states, 5 runs (67 atoms): 920 to 2,951 s each on 32 vCPUs (AMD EPYC, AMD EPYC 9755, Intel Xeon).", "r²SCAN+rVV10 search for saddles and their ends in the DFT code, with the learned potential PET-MAD choosing the steps (67 atoms): 9,315 s on 32 vCPUs (Intel Xeon).", "r²SCAN+rVV10 relaxation of a molecule in the DFT code, with the learned potential PET-MAD choosing the steps, 2 runs (3 atoms): 141 to 194 s each on 8 vCPUs (Intel Xeon).", "r²SCAN+rVV10 single point of a molecule in the DFT code, with a search for lower electronic states, 2 runs (3 atoms): 92 to 196 s each on 8 vCPUs (AMD EPYC 9755, Intel Xeon).", "rev-vdW-DF2 single point of a molecule in the DFT code, with a search for lower electronic states (3 atoms): 64 s on 8 vCPUs (Intel Xeon).", "RPBE single point of a molecule in the DFT code, with a search for lower electronic states (3 atoms): 82 s on 8 vCPUs (Intel Xeon).", "rev-vdW-DF2 single point, with a search for lower electronic states, 2 runs (67 atoms): 998 to 1,172 s each on 16 vCPUs (AMD EPYC 9755).", "RPBE single point, with a search for lower electronic states, 2 runs (67 atoms): 1,059 to 1,333 s each on 16 vCPUs (AMD EPYC 9755).", "rev-vdW-DF2 single points on 3 structures in the DFT code, with a search for lower electronic states (67 atoms): 3,281 s on 16 vCPUs (AMD EPYC 9755).", "RPBE single points on 3 structures in the DFT code, with a search for lower electronic states (67 atoms): 3,175 s on 16 vCPUs (AMD EPYC 9755).", "r²SCAN+rVV10 force constants by finite differences in the DFT code, 3 runs (64 to 67 atoms): 2,060 to 4,957 s each on 16 vCPUs (AMD EPYC 9755, Intel Xeon 6975P-C).", "r²SCAN+rVV10 force constants by finite differences in the DFT code (67 atoms): 6,934 s on 32 vCPUs (Intel Xeon).", "r²SCAN+rVV10 force constants by finite differences in the DFT code (3 atoms): 489 s on 8 vCPUs (Intel Xeon).", "search for paths from an adatom's other sides with the learned potential PET-MAD and D3(BJ) (67 atoms): 777 s on 16 vCPUs (AMD EPYC).", "relaxations with a learned potential, and not DFT (67 atoms): 1 s on one shared H100.", "r²SCAN+rVV10 rough relaxation of a proposed saddle across its mode in the DFT code, with the learned potential PET-MAD choosing the steps, 10 runs (67 atoms): 977 to 4,318 s each on 32 vCPUs (AMD EPYC 9755).", "r²SCAN+rVV10 rough relaxation of a proposed minimum in the DFT code, with the learned potential PET-MAD choosing the steps, 6 runs (67 atoms): 1,038 to 1,844 s each on 32 vCPUs (AMD EPYC 9755)."]}